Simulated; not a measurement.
{"formula": "La2Pd3ZnSi4", "space_group": "P-4m2", "property": "orbital make-up of the electronic states", "method": {"name": "r²SCAN, with Löwdin's projections of the states", "program": "our DFT code", "known_error": "In our tests on 61 crystals, our DFT code and VASP agreed within 0.05 eV on a centre and 1 point on a share nine times in ten, but another choice of orbitals often changes a share by 10 to 60% of itself, and typically moves a centre by 0.1 eV, or by 0.3 for an early metal's d and 0.7 for a metal's p."}, "notes": ["Our DFT code projects the states on free atoms' orbitals, made orthogonal by Löwdin's method, and our own script averages over energy, so counts and shares are approximate.", "A shell's centre is the mean energy of the middle 80% of its filled states, over all its element's atoms, and its marks are the means around their 10% and 90% points. Its count includes its share of the bonds, so a formally empty shell has one too.", "In our tests against measurement (in arXiv:1505.05245 and arXiv:2007.11150), r²SCAN put the d states of Zn and Cd 1.6 to 3.2 eV too high.", "Energies are from the Fermi level, and states are counted down to −12 eV, or −17 for La 5d, Zn 3d and Si 3p. A shell may have gaps between its marks, so its centre is a mean and needn't be a level. Weight in a distant band can pull a mark far out, and the centre too.", "Densities of states are of both spins, and are converged to about 5%, except beside narrow peaks and in dips. Those at the Fermi level are averaged over about 0.1 eV, so beside a steep edge they take in its tail.", "The rest of the states lies in shells that aren't named, such as most elements' outer s, or in no orbital, as between the atoms. Most metals' empty p shells aren't projected on, so their neighbours' counts and shares take in part of that weight.", "The d shell of La is wide enough to take in part of the neighbours' states, so its weight in the filled states and at the Fermi level can be too high.", "The f shell of La is empty in the free atom, so its count is mixed in from other states, and its weight in the filled states and at the Fermi level depends much on the projection."], "structure": {"cell": {"a": 4.257, "c": 10.14}, "sites": [["La", "2g", 0, 0.5, 0.253], ["Pd", "1a", 0, 0, 0], ["Pd", "2g", 0, 0.5, 0.6189], ["Zn", "1b", 0.5, 0.5, 0], ["Si", "1c", 0.5, 0.5, 0.5], ["Si", "1d", 0, 0, 0.5], ["Si", "2g", 0, 0.5, 0.8645]], "relaxed_in": "r²SCAN", "starting_structure": "a calculated one from the Alexandria database"}, "values": {"filled_shells": {"La 5d": {"electrons_per_atom": 2.3, "centre_eV": -2.66, "lower_mark_eV": -7.8, "upper_mark_eV": -0.4}, "La 4f": {"electrons_per_atom": 0.2, "centre_eV": -1.95, "lower_mark_eV": -5.7, "upper_mark_eV": -0.2}, "Pd 4d": {"electrons_per_atom": 9.2, "centre_eV": -4.06, "lower_mark_eV": -5.8, "upper_mark_eV": -2.2}, "Zn 3d": {"electrons_per_atom": 9.9, "centre_eV": -7.56, "lower_mark_eV": -8.0, "upper_mark_eV": -7.2}, "Si 3p": {"electrons_per_atom": 3.0, "centre_eV": -3.19, "lower_mark_eV": -6.7, "upper_mark_eV": -0.7}}, "states_at_the_fermi_level_per_eV_per_atom": 0.34, "mean_states_per_eV_per_atom_in_ranges_from_the_fermi_level": {"−1.5 to 0 eV": 0.52, "−0.3 to 0 eV": 0.35, "0 to 0.3 eV": 0.34, "0 to 1.5 eV": 0.3}, "shares_at_the_fermi_level_percent": {"Si 3p": 37, "La 5d": 31, "Pd 4d": 15, "La 4f": 5, "the rest": 12}, "states_at_the_fermi_level_per_eV_per_atom_of_its_element": {"La 5d": 0.52, "La 4f": 0.083, "Pd 4d": 0.17, "Zn 3d": 0.013, "Si 3p": 0.31}}, "ground_state": {"method": "r²SCAN", "program": "our DFT code", "energy_above_hull_meV_per_atom": 20, "magnetic_order": "none"}, "notes_on_the_results": {"notes": ["Within 1.5 eV of the Fermi level the density of states, per eV and atom and averaged over about 0.1 eV, is highest (0.66) at −1.00 eV. Within 1.5 eV of the Fermi level it is lowest (0.22) at +1.20 eV."]}, "run_times": {"this_property": ["Our DFT code, r²SCAN single point with density of states (10 atoms, 256 k-points, 1,792-point k-mesh for the density of states): 30 s on 16 vCPUs (AMD EPYC)."]}}